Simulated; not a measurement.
{"formula": "RbI", "space_group": "Fm-3m", "property": "the gap and the moments in HISS, a hybrid with two range separations", "method": {"name": "a middle-range hybrid, starting from the crystal as relaxed in r²SCAN+rVV10", "program": "dft", "run_in": "HISS", "in_general": "HISS has exact exchange only at middle range (Lucero et al., 2012). Spin–orbit coupling and zero-point motion are left out. Allowing for those, in our tests it usually beat HSE06 in main-group semiconductors above 1.5 eV (tetrahedral ones mostly within 0.3), copper and silver halides, and wide-gap ionic crystals, though there it stays too narrow. Narrower gaps were too wide, and transition-metal oxides' by up to 3 eV. The DFT code gives the levels and the moments, and our own scripts find the band edges among them.", "caveats": ["Spin–orbit coupling, which is left out, may narrow this gap. In our tests on 207 iodides, pooled over methods from PBE and r²SCAN to hybrids and G₀W₀, it took 0.2 eV off the gap in the median, and up to 0.5.", "The authors of HISS fitted its three parameters partly to the band gaps of a small set of solids, and this crystal may have been among them."]}, "notes": ["The DFT code calculated the crystal as relaxed in r²SCAN+rVV10, with no atom moved, in HISS, which has exact exchange only at middle range, on PBE: at most 36%, where two electrons are 0.8 Å apart, and none where they meet or are far apart."], "structure": {"cell": {"a": 7.303}, "sites": [["Rb", "4a", 0, 0, 0], ["I", "4b", 0.5, 0.5, 0.5]], "relaxed_in": "r²SCAN+rVV10", "starting_structure": "a measured one from the Crystallography Open Database"}, "values": {"band_gap_by_HISS_in_eV": 5.31, "excess_of_the_least_direct_gap_over_the_band_gap_by_HISS_in_eV": 0}, "notes_on_the_results": {"notes": ["Band gap (HISS): 5.31 eV, direct, at Γ. Spin–orbit coupling, which is left out, may narrow this gap. In our tests on 207 iodides, pooled over methods from PBE and r²SCAN to hybrids and G₀W₀, it took 0.2 eV off the gap in the median, and up to 0.5. r²SCAN+rVV10's own gap is 4.43 eV, and direct."]}, "run_times": {"this_calculation": ["HISS single point (2 atoms, 4×4×4 k-mesh): 5 s on 16 vCPUs (Intel Xeon)."]}}